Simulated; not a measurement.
{"formula": "Cs2PbCd2Te4", "space_group": "C2/m", "property": "orbital make-up of the electronic states", "method": {"name": "r²SCAN+rVV10, with Löwdin's projections of the states", "program": "our DFT code", "known_error": "In our tests on 61 crystals, our DFT code and VASP agreed within 0.05 eV on a centre and 1 point on a share nine times in ten, but another choice of orbitals often changes a share by 10 to 60% of itself, and typically moves a centre by 0.1 eV, or by 0.3 for an early metal's d and 0.7 for a metal's p."}, "notes": ["Our DFT code projects the states on free atoms' orbitals, made orthogonal by Löwdin's method, and our own script averages over energy, so counts and shares are approximate.", "A shell's centre is the mean energy of the middle 80% of its filled states, over all its element's atoms, and its marks are the means around their 10% and 90% points. Its count includes its share of the bonds, so a formally empty shell has one too.", "In our tests against measurement (in arXiv:1505.05245 and arXiv:2007.11150), r²SCAN put the d states of Zn and Cd 1.6 to 3.2 eV too high.", "Energies are from the valence-band top, and states are counted down to −17 eV. A shell may have gaps between its marks, so its centre is a mean and needn't be a level. Weight in a distant band can pull a mark far out, and the centre too.", "The shares of the highest filled and the lowest empty state are means over any states that are degenerate with them. Those within 0.3 eV can differ, since a flatter band nearby can outweigh that state.", "The empty d shell of Cs isn't projected on, so the other atoms' shares take in part of that weight.", "These states are calculated without spin–orbit coupling, which would split Cs 5p, Pb 6p and Te 5p.", "The remaining notes are on the crystal's structure and ground state.", "Without spin–orbit coupling, the gap in r²SCAN+rVV10 of a compound of Pb, Bi or Po can be far wider than the real one, as it is in PbTe and Bi₂Te₃.", "With spin–orbit coupling a gap in r²SCAN+rVV10 is usually too narrow, so it needn't be nearer the real one than the gap without."], "caution": "Some of these results are doubtful; see the notes after them.", "structure": {"cell": {"a": 17.379, "b": 4.684, "c": 8.93, "beta": 108.76}, "sites": [["Cs", "4i", 0.1288, 0, 0.553], ["Pb", "2a", 0, 0, 0], ["Cd", "4i", 0.3309, 0, 0.0247], ["Te", "4i", 0.2021, 0, 0.1763], ["Te", "4i", 0.4851, 0, 0.2442]], "relaxed_in": "r²SCAN+rVV10", "starting_structure": "a calculated one from the Alexandria database"}, "values": {"filled_shells": {"Cs 5p": {"electrons_per_atom": 6.0, "centre_eV": -8.72, "lower_mark_eV": -8.9, "upper_mark_eV": -8.4}, "Pb 6s": {"electrons_per_atom": 2.0, "centre_eV": -7.22, "lower_mark_eV": -9.8, "upper_mark_eV": -2.0}, "Pb 6p": {"electrons_per_atom": 1.8, "centre_eV": null, "lower_mark_eV": null, "upper_mark_eV": -1.3}, "Cd 4d": {"electrons_per_atom": 10.0, "centre_eV": -8.58, "lower_mark_eV": -9.0, "upper_mark_eV": -8.3}, "Te 5s": {"electrons_per_atom": 1.9, "centre_eV": -10.45, "lower_mark_eV": -11.2, "upper_mark_eV": -7.4}, "Te 5p": {"electrons_per_atom": 5.0, "centre_eV": -1.71, "lower_mark_eV": -4.1, "upper_mark_eV": -0.5}}, "shares_within_0.3_eV_of_the_valence_band_top_percent": {"Te 5p": 84, "Pb 6s": 9, "Pb 6p": 1, "the rest": 5}, "shares_within_0.3_eV_of_the_conduction_band_bottom_percent": {"Pb 6p": 26, "Te 5p": 12, "Te 5s": 3, "the rest": 59}, "shares_of_the_highest_filled_state_percent": {"Te 5p": 84, "Pb 6s": 11, "the rest": 5}, "shares_of_the_lowest_empty_state_percent": {"Pb 6p": 31, "Te 5p": 8, "Te 5s": 1, "the rest": 60}}, "ground_state": {"method": "r²SCAN+rVV10", "program": "our DFT code", "energy_above_hull_meV_per_atom": 0, "magnetic_order": "none"}, "notes_on_the_results": {"notes": ["Part of Pb 6p lies far down, among the s bands, which pull its lower mark down to −10.1 eV, and can pull its centre too, which comes out at −3.10 eV, so neither is given as a value.", "The highest energy at which Cs 5p holds most of the states is −8.78 eV, with no empty range between that and the next filled states.", "The rest of the states lies in shells that aren't named, such as most elements' outer s, or in no orbital, as between the atoms. At the conduction-band bottom it is so large that the named shells are a poor description. Most metals' empty p shells aren't projected on, so their neighbours' counts and shares take in part of that weight."]}, "run_times": {"this_property": ["Our DFT code, r²SCAN+rVV10 single point with density of states (9 atoms, 108 k-points, 1,008-point k-mesh for the density of states): 27 s on 16 vCPUs (AMD EPYC)."]}}